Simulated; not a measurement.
{"formula": "CdMn3Cl8", "space_group": "R-3m", "property": "a calculation that gave no result", "of": {"calculation": "magnetocrystalline anisotropy", "settings": {"functional": "r2SCAN", "self-consistent": false}}, "method": {"name": "magnetocrystalline anisotropy, for the crystal as relaxed in r²SCAN+U+rVV10 (U = 1.7 eV on Mn)", "program": "dft"}, "notes": ["The remaining notes are on the crystal's structure and ground state.", "In our tests on five chlorides and bromides, the gap in r²SCAN with a U was up to 1.5 eV too narrow.", "r²SCAN+U+rVV10 can choose the wrong magnetic order, or give one to a crystal that really has none."], "structure": {"cell": {"a": 7.459, "c": 17.439}, "sites": [["Cd", "3a", 0, 0, 0], ["Mn", "9e", 0.5, 0, 0], ["Cl", "6c", 0, 0, 0.2538], ["Cl", "18h", 0.1621, 0.8379, 0.5861]], "relaxed_in": "r²SCAN+U+rVV10 (U = 1.7 eV on Mn)", "starting_structure": "a calculated one from the Alexandria database"}, "ground_state": {"method": "r²SCAN+U+rVV10", "program": "dft", "energy_above_hull_meV_per_atom": 3, "magnetic_order": "antiferromagnetic"}, "notes_on_the_results": {"notes": ["The anisotropy is not settled, since the spins' response to spin–orbit coupling comes out unstable. An unstable response may be the method's fault, or the calculated collinear order may be no minimum.", "The remaining notes are on the crystal's structure and ground state.", "The crystal's relaxation began in space group C2/m with 12 atoms in the primitive cell, and ended within 0.03 Å of the higher symmetry of space group R-3m."]}, "run_times": {"this_calculation": ["r²SCAN single point with force-theorem magnetic anisotropy, stopped by an error, 3 runs (24 atoms, 18 k-points, spin-polarised): 65 s to 1.7 min each on 16 vCPUs (Intel Xeon), summing to 4.1 min."]}}